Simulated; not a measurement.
{"formula": "Al2Mo3O12", "space_group": "Pbcn", "property": "the electronic and static permittivities, Born charges and optical vibrations at Γ", "method": {"name": "the dielectric response, starting from the crystal as relaxed in B3LYP", "program": "our DFT code", "in_general": "Perturbation theory gives the electronic permittivity and, except in most magnets, the Born charges. Where it can't take the ground state's functional, another stands in. Harmonic vibrations give the ions' part. Against measurements, r²SCAN's electronic permittivity was typically 5% off (HSE06's 2%), at worst 31% high or 66% low, and the top frequency 3%. Across 120 crystals, r²SCAN's static permittivity was typically 4% off below 20, and 21% above. Our DFT code gives the electrons' response and force constants. A repeat uses VASP. Our own scripts take slopes where runs give only forces or Berry phases, impose symmetry and sum rules, find the modes, and apply Gonze and Lee's formulas."}, "values": {"electronic_permittivity": null, "static_permittivity": null, "refractive_index": null, "birefringence": null, "lowest_optical_vibration_at_Γ_in_cm⁻¹": null, "highest_vibration_at_Γ_without_the_longitudinal_shift_in_cm⁻¹": null, "highest_vibration_at_Γ_with_the_longitudinal_shift_in_cm⁻¹": null}, "structure": {"cell": {"a": 12.764, "b": 9.116, "c": 9.196}, "sites": [["Al", "8d", 0.1179, 0.2503, 0.0326], ["Mo", "4c", 0, 0.5281, 0.25], ["Mo", "8d", 0.1446, 0.1079, 0.3864], ["O", "8d", 0.0238, 0.1845, 0.4368], ["O", "8d", 0.0696, 0.3605, 0.8721], ["O", "8d", 0.089, 0.4155, 0.1552], ["O", "8d", 0.1402, 0.0829, 0.9144], ["O", "8d", 0.163, 0.1443, 0.1997], ["O", "8d", 0.2452, 0.1855, 0.4926]], "relaxed_in": "B3LYP", "starting_structure": "a measured one from the Crystallography Open Database"}, "notes_on_the_results": {"notes": ["Permittivity: no result. This cell's response would need more memory than we allow."]}, "run_times": {"this_calculation": ["Our DFT code, B3LYP DFPT Γ-point phonons with their ground state, out of memory (136 atoms, 2 k-points): 68 min on 32 vCPUs (AMD EPYC)."]}}